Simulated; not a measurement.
{"formula": "CdNpI6", "space_group": "P-31m", "property": "Mössbauer parameters", "of": {"nucleus": "237Np"}, "method": {"name": "r²SCAN+rVV10", "program": "dft", "known_error": "In our tests its isomer shifts missed 6 measured ones by 6 mm/s on average, of a range of 92."}, "notes": ["The parameters are for atoms at rest. They are calculated with harder PAW data than usual. Velocities are for the γ ray of 59.54 keV. The coupling is eQVzz, for the ground level's tabulated quadrupole moment Q of +3886 mb (Stone, IAEA, INDC(NDS)-0833, 2021).", "The isomer shift is against NpAl₂, from the density at the nucleus by a straight line that is fitted to the measured shifts of 6 sites. So few sites, of which only one is in a metal, make the known error itself unsure. The one of Np(VI) was missed by 16 mm/s when it was left out of the fit. We haven't compared this nucleus's calculated couplings with measured ones.", "Spin–orbit coupling is left out, which can move the gradients at and beside Np and I. In our tests it moved some heavy elements' by next to nothing, and Bi's in Bi₂Se₃ by over half.", "The gradients are those of the magnetic state, whose order, uneven filling of the orbitals or slight distortion can give a site a gradient or an asymmetry that the structure's symmetry forbids.", "The remaining notes are on the crystal's structure and ground state.", "A partly filled 5f shell has several states in r²SCAN, and a calculation can end in one that is up to 0.1 eV per atom above the lowest, with another gap and another ranking of the magnetic orders.", "The ground state's moments on neptunium are the spins alone, without the orbital moments that spin–orbit coupling brings. The real moments on neptunium, and their order, may be quite different, or they may vanish.", "r²SCAN puts the filled 5f levels of neptunium too high and the empty ones too low, so the real gap may be much wider than r²SCAN's, as it was by 1.5 to 2 eV in our tests of three dioxides.", "r²SCAN+rVV10 can choose the wrong magnetic order, or give one to a crystal that really has none."], "values": {"sites": {"Np": {"isomer_shift_mm_per_s": 2, "quadrupole_coupling_mm_per_s": null}}}, "structure": {"cell": {"a": 7.296, "c": 7.168}, "sites": [["Cd", "1a", 0, 0, 0], ["Np", "1b", 0, 0, 0.5], ["I", "6k", 0.3295, 0, 0.2498]], "relaxed_in": "r²SCAN+rVV10", "starting_structure": "a calculated one from the Alexandria database"}, "ground_state": {"method": "r²SCAN+rVV10", "program": "dft", "energy_above_hull_meV_per_atom": 32, "magnetic_order": "antiferromagnetic"}, "notes_on_the_results": {"notes": ["At Np the calculation gives a quadrupole coupling eQVzz of −1.63 mm/s, from Vzz = −0.83 along c and η = 0.01, with Vzz in 10²¹ V/m².", "No quadrupole coupling is given as a value, since the f shell may be partly filled, and this calculation can't be relied on for which of its orbitals are filled.", "No hyperfine field is given, since at Np it usually comes mostly from the 5f electrons' orbital moment, which needs spin–orbit coupling.", "The remaining notes are on the crystal's structure and ground state.", "The crystal's relaxation began in space group C2/m with 8 atoms in the primitive cell, and ended within 0.03 Å of the higher symmetry of space group P-31m."]}, "run_times": {"this_property": ["r²SCAN+rVV10 single point with electric field gradients (16 atoms, 80 k-points, spin-polarised, 800 eV cutoff): 21 min on 16 vCPUs (Intel Xeon)."]}}